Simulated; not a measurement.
{"formula": "CeHfV2O6", "space_group": "P1", "property": "refractive index and optical absorption", "method": {"name": "r²SCAN+U by independent particles, moved to HSE06's gap, without excitons, local fields, phonons or spin–orbit coupling", "program": "dft", "known_error": "We have no test on magnets, and in our tests on 54 other crystals with direct gaps over 1.2 eV, it missed the refractive index measured below the gap by 3% on average."}, "notes": ["Spin–orbit coupling, which is left out, splits a partly filled f shell, and may change the gap and this spectrum markedly.", "HSE06 can hold up moments and open a false gap in a compound that is really a metal, as many with one d electron or a mixed valence are.", "The onsets share the error of HSE06's gap. In our tests on 44 magnetic insulators of 3d metals, HSE06 missed the measured gap, mostly an edge of absorption, by 0.7 eV on average, and was usually too wide.", "The remaining notes are on the crystal's structure and ground state.", "In our tests on oxides, the gap in r²SCAN with a U missed measured ones by 0.5 eV on average, and was about as often too wide as too narrow.", "r²SCAN+U can choose the wrong magnetic order, or give one to a crystal that really has none."], "caution": "Some of these results are doubtful; see the notes after them.", "structure": {"cell": {"a": 5.381, "b": 5.413, "c": 5.704, "alpha": 117.52, "beta": 90.31, "gamma": 119.4}, "sites": [["Ce", "1a", 0, 0, 0], ["Hf", "1a", 0.5184, 0.0357, 0.554], ["V", "1a", 0.2159, 0.4394, 0.6544], ["V", "1a", 0.7241, 0.4487, 0.1714], ["O", "1a", 0.1277, 0.57, 0.3973], ["O", "1a", 0.3736, 0.3133, 0.8627], ["O", "1a", 0.4429, 0.2754, 0.3953], ["O", "1a", 0.5574, 0.9383, 0.8691], ["O", "1a", 0.8238, 0.9478, 0.3924], ["O", "1a", 0.9387, 0.4898, 0.8615]], "relaxed_in": "r²SCAN+U (U = 1 eV on Ce and 1 eV on V)", "starting_structure": "a calculated one from the Alexandria database"}, "values": {"refractive_index_at_long_wavelengths": 2.17, "electronic_permittivity": 4.72, "refractive_index_at_589_nm": 2.45, "refractive_index_at_589_nm_by_polarisation": {"at 66° from b": 2.21, "at 10° from a": 2.4, "at 24° from c": 2.71}, "birefringence_at_long_wavelengths": 0.119, "birefringence_at_589_nm": 0.498, "abbe_number": null, "onset_of_direct_absorption_at_1_per_μm_eV": 2.12, "onset_above_band_gap_eV": 0.06, "onset_of_direct_absorption_at_10_per_μm_eV": 2.46, "direct_absorption_at_589_nm_per_μm": 0, "efficiency_of_an_ideal_solar_cell_0.5_μm_thick_by_direct_absorption_percent": 13.3}, "ground_state": {"method": "r²SCAN+U", "program": "dft", "energy_above_hull_meV_per_atom": 73, "magnetic_order": "antiferromagnetic", "kind_of_order_is_decided_in_this_method": false}, "notes_on_the_results": {"notes": ["Every transition is moved up by 1.42 eV, which makes the least direct gap 2.12 eV, as in HSE06. The band gap in HSE06 is 2.05 eV, and without phonons nothing is absorbed between the two.", "The transition across r²SCAN+U's least direct gap is forbidden or nearly so: its Kane energy 2|p|²/m is under 0.01 eV. No transition at that point up to 3.0 eV higher has a mean Kane energy of 1 eV.", "Some polarisation reaches 1 per μm at 2.12 eV, and at 2.44 eV all of them do, a spread of 0.33 eV. The first polarisation lies at 27° from c and the last at 31° from b, 51° apart. In between, the strongest absorption falls back to 0.14 per μm, at 2.35 eV.", "Up to 9 eV, the mean ε₂, smoothed by 0.1 eV, has peaks of 2.2 at 2.5 eV, 2.0 at 4.6 eV and 1.8 at 5.6 eV.", "The mean index doesn't rise from 656 nm to 486, where it is 2.29 and 2.16, so it has no Abbe number.", "Sunlight (AM1.5G) offers 13.4 mA/cm² above the band gap of 2.05 eV, of which a film 500 nm thick on a mirror, with no reflection at its front, absorbs 8.3 by direct transitions. With only the radiative loss of a perfect absorber with that gap, a film's efficiency would be 13.3%. That is as uncertain as the absorption near the edge.", "The shift exceeds the gap that it corrects, so the strength of the absorption near the edge is uncertain. Where that absorption is strong, the index is uncertain too, even at long wavelengths. In a magnet one shift for all transitions is crude, and those within an ion's own shell, which colour many such crystals, are missing. r²SCAN+U misplaces the f levels of Ce, so the transitions from or to them are unreliable.", "The remaining notes are on the crystal's structure and ground state.", "The crystal's relaxation began in space group R3 with 10 atoms in the primitive cell, and didn't keep that symmetry.", "An order of f orbitals can distort a crystal far more here than it really does. The magnetic order is in doubt, since the runs that ranked the orders may have filled the orbitals differently."]}, "run_times": {"this_property": ["HSE06 single point with band energies, with its SCF unconverged (20 atoms, 32 k-points, bands at 5 k-points, spin-polarised): 3.9 min on 16 vCPUs (Intel Xeon).", "HSE06 single point with band energies, 2 runs (20 atoms, 32 k-points, bands at 5 k-points, spin-polarised): 48 to 55 min each on 16 vCPUs (Intel Xeon).", "PBEsol+U single point, 2 runs (20 atoms, 12 k-points, spin-polarised): 27 s to 5.7 min each on 4 vCPUs (Intel Xeon).", "PBEsol+U search for the lowest filling of the orbitals (20 atoms, 12 k-points, spin-polarised, light settings): 8.3 min on 4 vCPUs (Intel Xeon).", "r²SCAN+U single point with independent-particle optics, 2 runs (20 atoms, 196 k-points, spin-polarised): 7.1 min (1 k-point for the optics, 80 empty bands) and 35 min (110 empty bands, k·p interpolation between the k-points) on 16 vCPUs (Intel Xeon).", "Together these used 41 vCPU-hours."]}}